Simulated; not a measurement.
{"material": "amorphous SiO₂/largely crystalline HfO₂ with an oxide layer of Rb, at 10.9×10¹⁴ cations/cm²", "family": "thinner and thicker dipole layers between amorphous silica and largely crystalline hafnia", "design": {"dopant": "Rb", "codopant": null, "share": 50, "cations": 12}, "added_cations_1e14_per_cm2": {"Rb": 10.88}, "method": "Learned potentials made this structure. NEP89 quenched the two films, and PET-MAD relaxed them, and then, with every mass set to 25 u, melted the middle of the stack at 5000 K, held it at 3200 K for 4.5 ps, cooled it to 1400 K in 9 ps and then to 100 K, and relaxed it. r²SCAN at 500 eV (PAW, Γ point, dipole correction) then relaxed it for up to 12 steps, towards 0.12 eV/Å. Atoms tagged 0 stayed where the potentials put them, and those tagged 2 moved as one body. The undoped stacks' and crystalline oxides' values were calculated beforehand in the DFT code, with the same PAW files. A threshold shift is the vacuum step of a blank, which is the same stack with a layer of HfO₂, less this stack's. The blank's layer has as many cations as this one. What HSE06 adds to the blank is taken from a blank with eight. No cell was tested for whether bonds still join the silica to the hafnia.", "check_against_measurements": "At this dose the method failed its check. With La, Al and Y, mean shifts from the blank were 0.37 V off, where predicting no shift gives 0.29, though the three came out in the measured order. From the stack with no layer, which wasn't the check's zero, they were 0.20 V off. The measured values were interpolated or scaled from other doses, and the other elements and quantities are unchecked at this one. No measured shift was compared for Rb.", "limits": "There is no silicon channel, gate metal or fixed charge, and the layer was put at the interface by hand. The potentials have no explicit long-range electrostatics. PET-MAD's energies favour large dipoles more than r²SCAN's do, so it probably exaggerates differences between layers. The slab's free faces can set its gap. The melt's height is fixed by an assumed volume for each oxide, which the added thickness mostly repeats.", "note": "This is one small glass. Its step scatters from glass to glass by 0.6 to 1.2 V, depending on the layer, so only the mean of many is a prediction. A state's shares are as the DFT code divides it among the atoms, and another division would give other shares.", "zero_of_the_shifts": "The blank only adds HfO₂ to HfO₂, which should shift nothing, yet its vacuum step lies 0.41 ± 0.05 V from that of the stack with no layer, for an unknown cause. So the zero of these shifts is unsure by about that much, and those from the blank were mostly more negative than the measured ones.", "threshold_shift_of_all_cells_V": {"mean": -2.973, "standard_error": 0.124, "cells": 98, "mean_from_the_stack_with_no_layer": -2.576}, "r2SCAN": {"vacuum_step_hafnia_less_silica_eV": 2.161, "slab_gap_eV": 1.726, "highest_filled_state_shares": {"O": 0.96, "Si": 0.0, "Hf": 0.04, "Rb": 0.0}, "lowest_empty_state_shares": {"O": 0.61, "Si": 0.22, "Hf": 0.0, "Rb": 0.17}, "threshold_shift_V": -3.599, "largest_force_left_eV_per_angstrom": 0.113, "dopants": {"Rb": {"effective_coordination_number": 4.67, "oxygen_bond_angstrom": 2.837, "share_of_its_oxygens_on_Si": 0.42, "share_of_its_oxygens_on_Hf": 0.58}}, "Si_O_Si_bridges": 46, "oxygens_on_one_Si": 4, "O_O_bonds": 0}, "structure_from_the_learned_potentials": {"cell_angstrom": [10.5, 10.5, 31.0], "elements": "O Si Si O O Si Si O O Si O O O O O O Si Si O O O O O Si O O O O O Si O O Si Si Si O O O O O Si O Si O O Si O Si O O O O O O Si Si Si O Si O Si O O O O O Si Si Si O O O O O Hf O O O O O Hf O Hf O Hf O O O O Hf O O O O O Hf O Hf Hf O Hf O O Hf Hf O O O O Hf O O Hf O O Hf Hf O Hf Hf O Hf Hf O O O Hf O O O O Hf O Hf O O Hf Hf O O O O O O O Rb Rb Rb Rb Rb Rb O Rb O Rb O O Rb O Rb Rb Rb", "tags": "100010010110110111110011000011111010011100101100100110011100101100100111222212212121221211222221122221211212112212211212111111212112211222111111111111111111111111", "positions_angstrom": [[1.928, 3.167, 10.946], [0.858, 0.258, 6.629], [0.683, 7.931, 6.281], [0.767, 7.976, 7.911], [9.036, 3.039, 13.145], [5.648, 7.048, 6.536], [1.409, 3.101, 6.694], [4.183, 8.291, 11.533], [6.904, 7.275, 5.483], [4.012, 0.972, 11.143], [9.614, 9.663, 12.748], [8.52, 2.298, 8.157], [7.398, 2.861, 15.31], [9.141, 0.894, 14.63], [2.857, 6.079, 8.001], [2.872, 0.014, 11.815], [2.682, 8.929, 11.319], [8.12, 2.073, 14.169], [9.355, 7.378, 11.421], [2.324, 8.82, 9.768], [10.346, 3.455, 6.436], [1.143, 9.414, 5.747], [4.799, 2.254, 11.886], [10.262, 8.692, 11.662], [4.306, 6.373, 5.88], [8.108, 4.556, 6.935], [7.948, 8.412, 7.568], [8.141, 2.042, 5.683], [7.162, 1.721, 10.467], [7.935, 2.808, 9.568], [8.077, 5.193, 11.914], [2.322, 5.755, 10.663], [5.408, 7.85, 10.474], [8.178, 8.204, 5.947], [6.254, 1.4, 11.744], [1.36, 10.481, 8.152], [1.685, 6.778, 5.753], [3.468, 1.483, 9.714], [6.16, 8.982, 9.544], [1.354, 8.374, 12.106], [8.206, 0.493, 6.237], [6.148, 6.028, 7.684], [9.271, 4.068, 11.922], [6.993, 0.261, 7.332], [2.587, 4.636, 13.153], [9.527, 9.734, 14.47], [1.627, 2.932, 8.281], [8.802, 3.104, 6.76], [10.315, 9.404, 10.174], [5.395, 8.51, 7.265], [6.852, 3.969, 9.186], [9.174, 3.317, 10.483], [4.71, 6.571, 9.784], [9.749, 0.4, 6.751], [2.838, 5.842, 6.407], [2.676, 2.907, 9.514], [8.074, 6.521, 10.949], [6.658, 7.264, 11.373], [6.639, 9.308, 8.0], [1.596, 1.596, 6.061], [1.822, 4.625, 11.783], [2.412, 4.269, 6.121], [5.391, 0.073, 11.333], [7.017, 1.333, 13.132], [9.667, 7.594, 5.758], [8.064, 9.692, 5.242], [3.413, 5.662, 9.444], [0.899, 9.18, 9.002], [7.376, 5.182, 8.252], [8.174, 6.125, 9.369], [0.202, 4.782, 12.038], [3.792, 4.076, 9.342], [4.611, 6.615, 23.946], [4.281, 8.364, 25.757], [3.132, 10.114, 25.331], [7.09, 4.865, 25.711], [0.499, 1.317, 22.05], [9.534, 8.367, 25.754], [7.132, 10.118, 23.752], [7.395, 8.28, 18.399], [0.469, 1.365, 24.225], [2.98, 4.775, 18.134], [5.725, 4.864, 24.233], [2.348, 7.477, 18.657], [3.135, 3.114, 25.329], [1.838, 4.87, 25.707], [5.821, 2.891, 19.836], [7.138, 6.609, 23.75], [3.0, 8.508, 21.627], [9.448, 10.313, 21.419], [4.608, 3.115, 23.938], [4.607, 10.117, 23.947], [9.86, 6.618, 23.942], [1.836, 1.365, 25.697], [9.533, 4.87, 25.758], [4.243, 10.131, 21.496], [0.255, 8.284, 22.119], [8.388, 6.615, 25.334], [5.724, 1.367, 24.236], [9.531, 1.36, 25.753], [8.387, 3.116, 25.34], [7.632, 10.467, 20.257], [1.883, 3.119, 23.745], [4.122, 6.75, 21.794], [6.373, 4.861, 20.233], [7.139, 3.115, 23.753], [5.481, 8.356, 22.137], [9.859, 3.119, 23.949], [2.9, 0.666, 20.444], [1.15, 1.283, 19.631], [9.853, 10.115, 23.936], [7.092, 8.364, 25.703], [1.295, 5.193, 19.197], [1.883, 10.112, 23.744], [1.888, 6.614, 23.745], [9.818, 2.978, 21.562], [9.33, 6.715, 21.715], [4.278, 1.369, 25.757], [4.169, 6.37, 18.181], [3.135, 6.614, 25.332], [5.324, 5.048, 21.987], [6.984, 1.717, 20.96], [6.796, 8.424, 20.191], [5.862, 5.137, 18.287], [10.262, 4.893, 22.158], [9.603, 1.531, 19.91], [0.474, 4.869, 24.23], [4.442, 7.14, 16.434], [1.84, 8.367, 25.702], [2.529, 6.02, 20.846], [0.013, 6.679, 20.059], [8.387, 10.114, 25.333], [7.089, 1.369, 25.712], [1.48, 8.079, 20.439], [8.027, 3.618, 20.778], [4.28, 4.86, 25.752], [0.473, 8.368, 24.226], [5.721, 8.366, 24.233], [0.888, 3.396, 20.072], [5.443, 1.221, 22.107], [8.518, 1.453, 22.26], [0.202, 5.221, 17.609], [0.429, 9.764, 19.878], [5.114, 6.857, 20.013], [1.625, 1.449, 17.803], [4.673, 2.722, 17.547], [8.678, 3.532, 17.911], [1.038, 1.448, 13.265], [3.472, 9.834, 17.695], [7.23, 6.569, 16.387], [8.196, 0.159, 17.564], [7.72, 6.326, 20.571], [1.496, 3.508, 16.065], [8.385, 8.55, 21.56], [5.327, 4.688, 13.231], [0.484, 9.496, 15.033], [5.176, 9.71, 19.861], [5.899, 8.985, 13.992], [8.317, 8.878, 15.031], [3.344, 3.188, 21.517], [1.965, 7.088, 15.026], [10.073, 7.95, 17.539]]}, "structure_after_r2SCAN": {"cell_angstrom": [10.5, 10.5, 31.0], "elements": "O Si Si O O Si Si O O Si O O O O O O Si Si O O O O O Si O O O O O Si O O Si Si Si O O O O O Si O Si O O Si O Si O O O O O O Si Si Si O Si O Si O O O O O Si Si Si O O O O O Hf O O O O O Hf O Hf O Hf O O O O Hf O O O O O Hf O Hf Hf O Hf O O Hf Hf O O O O Hf O O Hf O O Hf Hf O Hf Hf O Hf Hf O O O Hf O O O O Hf O Hf O O Hf Hf O O O O O O O Rb Rb Rb Rb Rb Rb O Rb O Rb O O Rb O Rb Rb Rb", "tags": "100010010110110111110011000011111010011100101100100110011100101100100111222212212121221211222221122221211212112212211212111111212112211222111111111111111111111111", "positions_angstrom": [[1.96, 3.182, 10.935], [0.858, 0.258, 6.629], [0.683, 7.931, 6.281], [0.767, 7.976, 7.911], [9.127, 3.09, 13.082], [5.648, 7.048, 6.536], [1.409, 3.101, 6.694], [4.158, 8.323, 11.513], [6.904, 7.275, 5.483], [3.99, 1.0, 11.132], [9.586, 9.862, 12.576], [8.52, 2.298, 8.157], [7.386, 3.037, 15.155], [9.122, 1.011, 14.574], [2.857, 6.079, 8.001], [2.839, 0.051, 11.797], [2.653, 8.958, 11.323], [8.138, 2.193, 14.072], [9.319, 7.451, 11.411], [2.316, 8.838, 9.763], [10.346, 3.455, 6.436], [1.143, 9.414, 5.747], [4.765, 2.287, 11.871], [10.222, 8.776, 11.612], [4.306, 6.373, 5.88], [8.108, 4.556, 6.935], [7.948, 8.412, 7.568], [8.141, 2.042, 5.683], [7.138, 1.734, 10.435], [7.939, 2.818, 9.574], [8.12, 5.218, 11.876], [2.376, 5.762, 10.668], [5.394, 7.88, 10.482], [8.178, 8.204, 5.947], [6.225, 1.449, 11.722], [1.36, 10.481, 8.152], [1.685, 6.778, 5.753], [3.473, 1.489, 9.681], [6.156, 9.008, 9.533], [1.299, 8.424, 12.064], [8.206, 0.493, 6.237], [6.148, 6.028, 7.684], [9.328, 4.114, 11.866], [6.993, 0.261, 7.332], [2.604, 4.61, 13.159], [9.476, 9.876, 14.28], [1.627, 2.932, 8.281], [8.802, 3.104, 6.76], [10.268, 9.414, 10.094], [5.395, 8.51, 7.265], [6.852, 3.969, 9.186], [9.195, 3.345, 10.436], [4.707, 6.63, 9.729], [9.749, 0.4, 6.751], [2.838, 5.842, 6.407], [2.694, 2.92, 9.51], [8.068, 6.551, 10.94], [6.646, 7.273, 11.335], [6.639, 9.308, 8.0], [1.596, 1.596, 6.061], [1.864, 4.628, 11.781], [2.412, 4.269, 6.121], [5.373, 0.108, 11.318], [7.028, 1.429, 13.076], [9.667, 7.594, 5.758], [8.064, 9.692, 5.242], [3.442, 5.67, 9.445], [0.899, 9.18, 9.002], [7.376, 5.182, 8.252], [8.173, 6.139, 9.349], [0.245, 4.848, 11.955], [3.812, 4.086, 9.296], [4.771, 7.168, 23.494], [4.441, 8.917, 25.305], [3.293, 10.668, 24.88], [7.25, 5.418, 25.259], [0.667, 1.866, 21.564], [9.694, 8.92, 25.303], [7.293, 10.671, 23.3], [7.39, 8.819, 17.991], [0.629, 1.918, 23.773], [2.965, 5.332, 17.627], [5.886, 5.417, 23.781], [2.425, 8.034, 18.192], [3.296, 3.667, 24.877], [1.998, 5.423, 25.256], [6.043, 3.395, 19.412], [7.299, 7.162, 23.298], [3.126, 9.047, 21.178], [9.574, 10.823, 21.066], [4.769, 3.668, 23.486], [4.767, 10.67, 23.495], [10.02, 7.171, 23.49], [1.996, 1.918, 25.246], [9.694, 5.423, 25.306], [4.35, 10.693, 21.076], [0.38, 8.838, 21.678], [8.549, 7.168, 24.883], [5.884, 1.92, 23.784], [9.692, 1.914, 25.301], [8.547, 3.669, 24.888], [7.744, 10.974, 19.929], [2.043, 3.672, 23.293], [4.234, 7.296, 21.372], [6.509, 5.383, 19.846], [7.299, 3.668, 23.301], [5.596, 8.9, 21.68], [10.019, 3.672, 23.497], [3.017, 1.215, 19.962], [1.216, 1.784, 19.202], [10.013, 10.668, 23.484], [7.252, 8.918, 25.251], [1.327, 5.758, 18.792], [2.043, 10.665, 23.292], [2.048, 7.167, 23.293], [9.967, 3.532, 21.162], [9.441, 7.25, 21.324], [4.438, 1.922, 25.305], [4.255, 6.841, 17.798], [3.296, 7.167, 24.881], [5.446, 5.583, 21.546], [7.16, 2.255, 20.608], [6.884, 8.95, 19.825], [5.866, 5.57, 17.896], [10.451, 5.445, 21.692], [9.673, 2.06, 19.487], [0.634, 5.422, 23.778], [4.566, 7.507, 16.01], [2.0, 8.92, 25.25], [2.679, 6.542, 20.332], [0.124, 7.247, 19.657], [8.547, 10.667, 24.882], [7.25, 1.922, 25.26], [1.597, 8.629, 20.018], [8.175, 4.188, 20.42], [4.44, 5.414, 25.3], [0.633, 8.921, 23.775], [5.882, 8.919, 23.781], [0.981, 3.92, 19.57], [5.555, 1.775, 21.658], [8.699, 1.994, 21.879], [0.175, 5.843, 17.221], [0.535, 10.3, 19.475], [5.228, 7.399, 19.584], [1.69, 1.878, 17.334], [4.46, 3.086, 17.487], [8.779, 3.944, 17.633], [1.333, 1.447, 13.777], [3.599, 10.309, 17.351], [7.602, 6.854, 16.299], [7.829, 0.757, 17.26], [7.849, 6.852, 20.118], [1.351, 4.016, 15.771], [8.504, 9.052, 21.152], [5.252, 4.84, 14.093], [0.443, 9.633, 14.82], [5.285, 10.275, 19.445], [5.737, 9.103, 14.192], [8.271, 8.988, 14.751], [3.462, 3.726, 21.081], [1.828, 7.316, 15.224], [10.048, 8.694, 17.354]]}, "run_times": ["melt and quench of 2 cells with the learned potential PET-MAD, 64 runs (162 atoms): 3,650 to 7,437 s each on 4 vCPUs (AMD EPYC).", "r²SCAN relaxation, 106 runs (162 atoms): 187 to 972 s each on 16 vCPUs (AMD EPYC, Intel Xeon).", "HSE06 single point, 4 runs (162 atoms): 448 to 1,031 s each on 16 vCPUs (AMD EPYC, Intel Xeon).", "r²SCAN relaxation (162 atoms): 435 s on 16 vCPUs (AMD EPYC)."]}